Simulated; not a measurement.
{"formula": "Rb3Cd2ZnF9", "space_group": "P-3m1", "property": "relaxed structure and formation energy", "method": {"name": "r²SCAN", "program": "dft", "known_error": "On oxides and halides in our tests, it missed measured formation enthalpies by 0.07 eV per atom and volumes by 1% on average. Its competing phases and elements may have used any of our builds. Put on one zero, their energies agreed within 0.13 meV per atom in nine of ten, but about one magnetic run in fifty ended in another state."}, "notes": ["A learned potential took the relaxation's first steps, and DFT finished it. No distortion of lower symmetry was looked for, except any that an order of spins or orbitals brings, so the crystal may be unstable against one.", "The hull is built from a list of measured and predicted phases of these elements, in the same method. Most of those were relaxed by a learned potential and then loosely by DFT, which in a few left the potential's cell as it was.", "A label such as Rb1 counts that element's sites, in the structure's order.", "The formation energy is relative to bcc Rb, hcp Cd, hcp Zn and F₂ molecules.", "Our list of phases has no other structure of this formula, so none was compared.", "The gap of a halide in r²SCAN is typically 25 to 35% too narrow, by our tests."], "structure": {"cell": {"a": 6.085, "c": 7.467}, "sites": [["Rb", "1a", 0, 0, 0], ["Rb", "2d", "1/3", "2/3", 0.3326], ["Cd", "2d", "1/3", "2/3", 0.8213], ["Zn", "1b", 0, 0, 0.5], ["F", "3e", 0.5, 0, 0], ["F", "6i", 0.1584, 0.8416, 0.656]], "relaxed_in": "r²SCAN", "before_relaxation": {"source": "a calculated one from the Alexandria database", "space_group": "P-3m1", "cell": {"a": 6.203, "c": 7.61}, "sites": [["Rb", "1a", 0, 0, 0], ["Rb", "2d", "1/3", "2/3", 0.3327], ["Cd", "2d", "1/3", "2/3", 0.8219], ["Zn", "1b", 0, 0, 0.5], ["F", "3e", 0.5, 0, 0], ["F", "6i", 0.1587, 0.8413, 0.6561]]}}, "values": {"formation_energy_eV_per_atom": -2.751, "energy_above_hull_meV_per_atom": 1, "cohesive_energy_eV_per_atom": 3.67, "band_gap_eV": 4.06, "gap_is_direct": false, "least_direct_gap_eV": 4.42, "density_g_per_cm3": 4.98, "volume_Å3_per_atom": 15.96, "magnetic_order": "none", "dimensions_of_bonding": 3, "is_polar": false, "nearest_neighbours_Å": {"Zn–F": 2.04, "Cd–F": 2.21, "Rb–F": 3.04}, "neighbours": {"Rb1": "12 F (6 at 3.04 and 6 at 3.06 Å) [RbF₁₂ cuboctahedron]", "Rb2": "12 F (6 at 3.04 and 6 at 3.05 Å) [RbF₁₂ cuboctahedron]", "Cd": "6 F (3 at 2.21 and 3 at 2.22 Å) [CdF₆ octahedron]", "Zn": "6 F at 2.04 Å [ZnF₆ octahedron]", "F1": "2 Cd at 2.21 Å (180° apart) and 4 Rb at 3.04 Å", "F2": "1 Zn at 2.04 Å, 1 Cd at 2.22 Å (Zn–F–Cd 179°) and 4 Rb (1 at 3.04, 2 at 3.05 and 1 at 3.06 Å)"}, "shortest_distances_of_other_pairs_Å": {"Rb–Cd": 3.65, "Rb–Zn": 3.73}, "lowest_mixture_of_other_formulas": [{"formula": "Rb2CdZnF6", "space_group": "Fm-3m", "share_of_atoms": 0.667, "formation_energy_eV_per_atom": -2.772, "structure_is_from": "Alexandria"}, {"formula": "RbCdF3", "space_group": "Pm-3m", "share_of_atoms": 0.333, "formation_energy_eV_per_atom": -2.712, "structure_is_from": "the Materials Project"}], "energy_above_that_mixture_meV_per_atom": 1}, "notes_on_the_results": {"notes": ["Through its 6 F, Cd shares corners with 3 Cd (Cd–F–Cd 180°) and 3 Zn. Through its 6 F, Zn shares corners with 6 Cd. That count leaves out Rb.", "The relaxed crystal is itself among the listed phases, one from Alexandria.", "No moments survive from a start with parallel spins.", "The band gap is indirect, from A to Γ. The least direct gap lies at a point near k = (0.06, 0, 0.11). Here k is in the reciprocal axes of the conventional cell."]}, "run_times": {"relaxation_and_ground_state": ["The learned potential PET-MAD, first guess at the structure, which DFT may not use (15 atoms): 10 s on 4 vCPUs (AMD EPYC).", "r²SCAN single point, 2 runs (15 atoms): 11 s (36 k-points, spin-polarised) and 14 s (144 k-points) on 4 vCPUs (Intel Xeon).", "r²SCAN relaxation (15 atoms, 36 k-points, 5 steps): 13 s on 4 vCPUs (Intel Xeon).", "r²SCAN single point with band energies, 3 runs (15 atoms, 36 k-points): from 11 s (bands at 12 k-points) to 25 s (bands at 38 k-points) on 4 vCPUs (Intel Xeon), summing to 51 s.", "Together these used 6.6 vCPU-minutes."]}}